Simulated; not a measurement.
{"formula": "La2Ni3", "space_group": "Cmce", "property": "surface energy and work function", "of": {"face": "(1 1 0)", "termination": "half a plane of Ni, with LaNi at 0.69 Å beneath it as cut"}, "method": {"name": "r²SCAN on a slab", "program": "dft", "known_error": "In our r²SCAN tests, work functions were 0.2 eV too low on average and up to 0.7 (37 faces of 16 crystals), and five elements' mean surface energies within 21% of measurement; compounds' are untested."}, "notes": ["The slab has no spin, so any moment that Ni would take up at the face is left out.", "The surface stress is rough: in our test on one face of a metal, it went from 0.8 to 1.9 N/m with the mesh and the thickness.", "The cut leaves half of one plane on each side, and a face that ends in a whole plane can have very different values.", "The slab is bare and stoichiometric. A learned potential (PET-OMat) chose its cut and starting positions, from which r²SCAN relaxed it. A reconstruction may have been missed, and no other thickness was tried."], "structure": {"cell": {"a": 4.96, "b": 9.621, "c": 7.943}, "sites": [["La", "8f", 0, 0.1539, 0.4052], ["Ni", "4a", 0, 0, 0], ["Ni", "8e", 0.25, 0.4113, 0.25]], "relaxed_in": "r²SCAN", "starting_structure": "a measured one from the Crystallography Open Database", "slab": {"atoms": 60, "thickness_A": 13.2, "surface_cell": {"a": 7.94, "b": 10.82, "gamma": 90.0}}}, "values": {"surface_energy_J_per_m2": 1.06, "work_function_eV": 2.72, "tensile_surface_stress_averaged_over_directions_N_per_m": 2.0, "outer_atoms_move_out_from_slab_middle_A": {"Ni": -0.56}}, "ground_state": {"method": "r²SCAN", "program": "dft", "energy_above_hull_meV_per_atom": 3, "magnetic_order": "none"}, "notes_on_the_results": {"notes": ["The cut breaks 27.9 La–Ni (2.92 to 3.54 Å), 11.6 La–La (3.32 to 3.50 Å) and 9.3 Ni–Ni (2.48 to 2.49 Å) bonds per nm², for the two new faces together.", "Another cut of this face gives 1.08 J/m², as the mean of its two sides."]}, "run_times": {"this_property": ["The learned potential PET-OMat, first guess at the structure, which DFT may not use (10 atoms): 13 s on 4 vCPUs (AMD EPYC).", "The learned potential PET-OMat, screening and relaxations of candidate slabs, 3 runs (at most 112 atoms): from 62 s (1 face) to 14 min (13 faces) on 16 vCPUs, summing to 16 min.", "r²SCAN relaxation in a fixed cell, 6 runs (cell with vacuum): from 37 s (30 atoms, 40 k-points, 4 steps) to 6.3 min (60 atoms, 20 k-points, 10 steps) on 16 vCPUs (AMD EPYC), summing to 16 min.", "r²SCAN single point, 12 runs: from 22 s (10 atoms, 1,089 k-points) to 2.8 min (60 atoms, 35 k-points, cell with vacuum) on 16 vCPUs (AMD EPYC), summing to 15 min.", "Together these used 13 vCPU-hours.", "These runs were for 6 cuts of its faces together."]}}